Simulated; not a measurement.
{"formula": "ZrP2S8", "space_group": "P-4n2", "property": "surface energy and band edges", "of": {"face": "(1 0 1)", "terminations": ["half a plane of S, with S at 0.28 Å beneath it as cut", "half a plane of S, with P at 0.38 Å beneath it as cut"]}, "method": {"name": "r²SCAN+rVV10 on a slab, with HSE06 for the band edges that are marked so", "program": "dft", "known_error": "In our tests on ten faces, ionisation energies were on average 0.4 eV off in HSE06 and 0.8 in r²SCAN, and up to 1.1 and 1.7 too low (MgO), and seven faces' affinities 0.3 and 0.4 eV off on average, and up to 0.9 and 1.2; the surface energy is untested."}, "notes": ["The cut leaves half of one plane on each side, and a face that ends in a whole plane can have very different values.", "The cut breaks 2.2 P–S (2.11 Å) bonds per nm², for the two new faces together.", "The slab's two sides differ, so its energy and stress are their means, and any pair of numbers is in the order of the terminations.", "The slab is bare and stoichiometric. A learned potential (PET-OMat) chose its cut and starting positions, from which r²SCAN+rVV10 relaxed it, with its middle held. A reconstruction may have been missed.", "The remaining notes are on the crystal's structure and ground state.", "The gap in r²SCAN+rVV10 is typically 20 to 30% too narrow, by our tests."], "caution": "Some of these results are doubtful; see the notes after them.", "values": {"mean_surface_energy_J_per_m2": 0.26, "ionisation_energy_eV": [6.12, 6.26], "electron_affinity_eV": [4.52, 4.66], "ionisation_energy_hse06_eV": [6.48, 6.63], "electron_affinity_hse06_eV": [4.23, 4.39], "mean_tensile_surface_stress_averaged_over_directions_N_per_m": 0.2, "outer_atoms_move_out_from_slab_middle_A": [{"S": -0.29}, {"S": 0.96}]}, "structure": {"cell": {"a": 12.437, "c": 7.184}, "sites": [["Zr", "4f", 0.0958, 0.4042, 0.25], ["P", "8i", 0.0743, 0.168, 0.0764], ["S", "8i", 0.0055, 0.7834, 0.3007], ["S", "8i", 0.0197, 0.8572, 0.8359], ["S", "8i", 0.0567, 0.5606, 0.4906], ["S", "8i", 0.1848, 0.2746, -0.0044]], "relaxed_in": "r²SCAN+rVV10", "starting_structure": "a guess, made by putting other elements into another crystal's structure, and relaxing or resizing it with learned potentials", "slab": {"atoms": 132, "thickness_A": 18.7, "surface_cell": {"a": 12.44, "b": 14.36, "gamma": 90.0}}}, "ground_state": {"method": "r²SCAN+rVV10", "program": "dft", "energy_above_hull_meV_per_atom": 3, "magnetic_order": "none"}, "notes_on_the_results": {"notes": ["Relaxing forms new P–S bonds of 2.18 Å in place of severed ones.", "It moves S atoms by up to 1.2 Å, so the values are of a face that has rearranged, and may no longer end as it was cut.", "Another cut of this face, which the learned potential puts about as low or lower, wasn't calculated to the end or failed a check."]}, "run_times": {"this_property": ["The learned potential PET-OMat, first guess at the structure, which DFT may not use (44 atoms): 18 s on 4 vCPUs (AMD EPYC).", "The learned potential PET-OMat, screening and relaxations of candidate slabs, 4 runs: from 2.5 min (at most 128 atoms, 1 face) to 11 min (at most 200 atoms, 6 faces) on 16 vCPUs (AMD EPYC), summing to 25 min.", "r²SCAN+rVV10 single point, 17 runs: from 13 s (44 atoms, 16 k-points) to 6.4 min (132 atoms, 20 k-points, cell with vacuum) on 16 vCPUs, summing to 21 min.", "r²SCAN+rVV10 single point (44 atoms, 12 k-points): 52 s on 4 vCPUs (Intel Xeon).", "r²SCAN+rVV10 relaxation in a fixed cell, 8 runs (cell with vacuum): from 45 s (44 atoms, 6 k-points, 7 steps) to 3.2 min (88 atoms, 4 k-points, 9 steps) on 16 vCPUs (Intel Xeon), summing to 15 min.", "r²SCAN+rVV10 single point with band energies, 3 runs (132 atoms, 4 k-points, cell with vacuum): from 3.6 min (bands at 8 k-points) to 4.8 min (bands at 12 k-points) on 16 vCPUs (Intel Xeon), summing to 12 min.", "r²SCAN+rVV10 single point with band energies (44 atoms, 8 k-points, bands at 1 k-point): 34 s on 4 vCPUs (Intel Xeon).", "HSE06 single point (44 atoms, 4 k-points): 28 s on 32 vCPUs (Intel Xeon).", "HSE06 single point, 3 runs (88 atoms, 1 k-point, cell with vacuum): 65 s to 1.7 min each on 16 vCPUs (Intel Xeon), summing to 4.2 min.", "Together these used 21 vCPU-hours.", "These runs were for 6 cuts of its faces together."]}}